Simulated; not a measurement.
{"formula": "ScNb2Al", "space_group": "P4/mmm", "property": "orbital make-up of the electronic states", "method": {"name": "r²SCAN, with Löwdin's projections of the states", "program": "our DFT code", "known_error": "In our tests on 61 crystals, our DFT code and VASP agreed within 0.05 eV on a centre and 1 point on a share nine times in ten, but another choice of orbitals often changes a share by 10 to 60% of itself, and typically moves a centre by 0.1 eV, or by 0.3 for an early metal's d and 0.7 for a metal's p."}, "notes": ["Our DFT code projects the states on free atoms' orbitals, made orthogonal by Löwdin's method, and our own script averages over energy, so counts and shares are approximate.", "A shell's centre is the mean energy of the middle 80% of its filled states, over all its element's atoms, and its marks are the means around their 10% and 90% points. Its count includes its share of the bonds, so a formally empty shell has one too.", "Energies are from the Fermi level, and states are counted down to −17 eV. A shell may have gaps between its marks, so its centre is a mean and needn't be a level. Weight in a distant band can pull a mark far out, and the centre too.", "Densities of states are of both spins, and are converged to about 5%, except beside narrow peaks and in dips. Those at the Fermi level are averaged over about 0.1 eV, so beside a steep edge they take in its tail.", "The rest of the states lies in shells that aren't named, such as most elements' outer s, or in no orbital, as between the atoms. Most metals' empty p shells aren't projected on, so their neighbours' counts and shares take in part of that weight.", "The d shell of Sc is wide enough to take in part of the neighbours' states, so its weight in the filled states and at the Fermi level can be too high."], "structure": {"cell": {"a": 4.009, "c": 4.579}, "sites": [["Sc", "1a", 0, 0, 0], ["Nb", "2e", 0, 0.5, 0.5], ["Al", "1c", 0.5, 0.5, 0]], "relaxed_in": "r²SCAN", "starting_structure": "a calculated one from the Alexandria database"}, "values": {"filled_shells": {"Sc 3d": {"electrons_per_atom": 1.8, "centre_eV": -1.58, "lower_mark_eV": -3.9, "upper_mark_eV": -0.3}, "Nb 4d": {"electrons_per_atom": 4.3, "centre_eV": -1.68, "lower_mark_eV": -3.5, "upper_mark_eV": -0.4}, "Al 3p": {"electrons_per_atom": 2.4, "centre_eV": -2.33, "lower_mark_eV": -4.1, "upper_mark_eV": -0.8}}, "states_at_the_fermi_level_per_eV_per_atom": 0.6, "mean_states_per_eV_per_atom_in_ranges_from_the_fermi_level": {"−1.5 to 0 eV": 1.0, "−0.3 to 0 eV": 0.54, "0 to 0.3 eV": 0.9, "0 to 1.5 eV": 0.68}, "shares_at_the_fermi_level_percent": {"Nb 4d": 63, "Sc 3d": 25, "Al 3p": 5, "the rest": 7}, "states_at_the_fermi_level_per_eV_per_atom_of_its_element": {"Sc 3d": 0.6, "Nb 4d": 0.75, "Al 3p": 0.11}}, "ground_state": {"method": "r²SCAN", "program": "our DFT code", "energy_above_hull_meV_per_atom": 112, "magnetic_order": "none"}, "notes_on_the_results": {"notes": ["Within 1.5 eV of the Fermi level the density of states, per eV and atom and averaged over about 0.1 eV, is highest (1.51) at −0.45 eV. It stays above half of that from −2.38 to −0.23 eV, which reaches beyond those 1.5 eV. Within 1.5 eV of the Fermi level it is lowest (0.43) at +1.15 eV."]}, "run_times": {"this_property": ["Our DFT code, r²SCAN single point with density of states (4 atoms, 648 k-points, 3,584-point k-mesh for the density of states): 15 s on 4 vCPUs (AMD EPYC)."]}}